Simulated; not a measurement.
{"formula": "Sr2Al2Ge3", "space_group": "C2/m", "property": "plasma frequency and Fermi velocity", "method": {"name": "r²SCAN", "program": "The DFT code and BoltzTraP2 26.3.1", "known_error": "In our tests on 28 metals, its plasma frequencies missed the measured ones by 13% in the median and were mostly too high, most of all in the magnets Fe and FeSn, at 1.7 and 2.6 times the measured."}, "notes": ["BoltzTraP2 interpolated the bands from 448 irreducible k-points. The sums over the Fermi surface are at 300 K, without spin–orbit coupling. The plasma frequency is Drude's, unscreened. All electrons are taken to have one mean free path λ, which isn't calculated. Correlations that make electrons heavier are left out."], "structure": {"cell": {"a": 16.777, "b": 4.207, "c": 12.2, "beta": 125.41}, "sites": [["Sr", "4i", 0.1174, 0, 0.4587], ["Sr", "4i", 0.2329, 0, 0.8388], ["Al", "4i", 0.0815, 0, 0.1426], ["Al", "4i", 0.4673, 0, 0.1938], ["Ge", "4i", 0.1064, 0, 0.9535], ["Ge", "4i", 0.3498, 0, 0.7112], ["Ge", "4i", 0.4327, 0, 0.3809]], "relaxed_in": "r²SCAN", "starting_structure": "a calculated one from the Alexandria database"}, "values": {"plasma_frequency_eV": 2.13, "rms_fermi_velocity_1e5_m_per_s": 3.6, "resistivity_times_mean_free_path_1e-16_ohm_m2": 41.7, "lowest_plasma_frequency_eV": 1.41, "highest_plasma_frequency_eV": 2.72, "resistivity_times_mean_free_path_along_best_axis_1e-16_ohm_m2": 25.8, "resistivity_times_mean_free_path_along_worst_axis_1e-16_ohm_m2": 82.8}, "ground_state": {"method": "r²SCAN", "program": "dft", "energy_above_hull_meV_per_atom": 29, "magnetic_order": "none"}, "notes_on_the_results": {"notes": ["The plasma frequency is 2.72 eV along b, 2.05 at 15° from c and 1.41 at 15° from the normal to the bc plane, with a root mean square of 2.13. On their own k-mesh, these sums have 0.33 states per eV and atom at the Fermi level.", "The resistivity times λ is 25.8 × 10⁻¹⁶ Ω m² along b, 47.5 at 16° from c and 82.8 at 16° from the normal to the bc plane, with a harmonic mean of 41.7."]}, "run_times": {"this_property": ["r²SCAN single point with band energies, 5 runs (14 atoms, 144 k-points): from 15 s (bands at 67 k-points) to 26 s (bands at 448 k-points) on 16 vCPUs (AMD EPYC), summing to 1.8 min.", "BoltzTraP2, band interpolation and Boltzmann transport, 3 runs (14 atoms, 6 bands): from 3 s (67 irreducible k-points) to 4 s (180 irreducible k-points) on 4 vCPUs (AMD EPYC), summing to 10 s.", "Together these used 29 vCPU-minutes."]}}